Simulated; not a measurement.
{"formula": "HgCdO2", "space_group": "C2/m", "property": "point defect", "of": {"defect": "interstitial H"}, "method": {"name": "HSE06 supercell at one k-point, with the atoms relaxed from where r²SCAN left them after a search in PBEsol, and corrected for its size, with r²SCAN's changes of energy in a larger supercell of 128 atoms", "program": "VASP 6.6.1, with our DFT code for the band gap and the permittivities, and pydefect 0.10.1 for the correction", "known_error": "Hydrogen's levels were 0.09 eV from measured ones on average in eight semiconductors; those tests had no larger supercell and no relaxation in the hybrid."}, "notes": ["Charges from +1 to −1 were calculated, in a supercell of 64 atoms whose images lie 10.5 Å apart. There, at one mean-value k-point, away from Γ, VASP relaxed twelve defect structures with PBEsol, and then, with r²SCAN, the best at each charge that the defect held. A relaxation stops, often at its first step in the second functional, once it is predicted to gain under 4 meV more in the first or 8 meV in the second, and that gain is counted. One that runs out of steps may have up to 50 meV left. The size correction (after Kumagai and Oba) uses a static permittivity of 7.7 to 10.9 by axis.", "Only its likeliest places were calculated, so a lower one may have been missed. Only the nearest neighbours are listed, so longer bonds may be left out.", "A shallow level's depth isn't the hybrid's own, since the model takes its mass and permittivity from the study in r²SCAN.", "The remaining notes are on the crystal's structure and ground state.", "The gap of an oxide of Zn, Cd, In or tetravalent Sn in r²SCAN is often half the real one."], "caution": "Some of these results are doubtful; see the notes after them.", "values": {"host_band_gap_eV": 1.98, "stable_charges": [1, 0], "transition_levels": [{"charges": "+1/0", "above_valence_band_eV": 1.91, "below_conduction_band_eV": 0.07, "kind": "shallow donor"}]}, "structure": {"cell": {"a": 6.036, "b": 3.473, "c": 6.241, "beta": 99.71}, "sites": [["Hg", "2a", 0, 0, 0], ["Cd", "2d", 0, 0.5, 0.5], ["O", "4i", 0.1336, 0, 0.3123]], "relaxed_in": "r²SCAN", "starting_structure": "a calculated one from the Materials Project"}, "ground_state": {"method": "r²SCAN", "program": "our DFT code", "energy_above_hull_meV_per_atom": 0, "magnetic_order": "none"}, "notes_on_the_results": {"notes": ["The perfect crystal gains by a distortion that a defect or a carrier set off in another calculation, so it is probably unstable at 0 K, and these numbers are for the undistorted form.", "VASP then relaxed the perfect cell and four of the defect's structures in HSE06, on the same lattice. The perfect cell's atoms moved by up to 0.01 Å, which gained 0.06 eV, and the defect's structures were given the same moves beforehand. The valence-band top is the perfect cell's highest level, moved by r²SCAN's step from its k-point to the true top. The gap of 1.98 eV is HSE06's by our DFT code on r²SCAN's structure, plus the 0.05 eV by which relaxing widened it at the cell's k-point. These values leave out spin–orbit coupling, which widens the ground state's gap by 0.04 eV.", "With r²SCAN, VASP also relaxed the states that are stable or nearly so in a larger supercell, of 128 atoms whose images lie 13.9 Å apart, and corrected them likewise. That changed their energies by 0.00 eV at +1. HSE06 wasn't run in that cell, and its energies at those charges are given the same changes.", "As the Fermi level rises through the gap, the defect's charge goes from +1 to 0. (+1/0) is shallow: no deeper state of its electron was found, and a hydrogen-like model with a calculated band mass of 0.38 free-electron masses binds it by roughly 0.069 eV. No negative state was found to be stable in the gap.", "Counting from the valence-band top, the study from r²SCAN's energies, in HSE06's gap of 1.93 eV on r²SCAN's structure, has (+1/0) shallow, about 0.069 eV from the conduction-band bottom by a hydrogen-like model.", "At a charge of +1, it has 1 O at 0.98 Å.", "The defect's own relaxation in HSE06 gained 0.02 eV at +1, 0.00 eV at 0 and 0.01 eV at −1.", "From H₂ gas at 1000 K and 1 bar, whatever else that would form, H⁺ costs −1.18 eV with the Fermi level at the valence-band top.", "These further numbers aren't settled. Another state at a charge of 0 isn't counted, since some of the charge is in a band. If it is counted, then by HSE06's own states, at +1, 0 and −1, (+1/0) lies 0.14 eV inside the conduction band. The energy of so spread an electron depends on the cell. At its one k-point, the perfect crystal's lowest empty level lies 0.54 eV above the conduction-band bottom, and the electron gains up to 0.13 eV by exchange with itself."]}, "run_times": {"this_property": ["Our DFT code, r²SCAN single point (4 atoms, 147 k-points): 7 s on 4 vCPUs (AMD EPYC).", "Our DFT code, HSE06 single point (4 atoms, 256 k-points): 23 s on 16 vCPUs (AMD EPYC).", "Our DFT code, r²SCAN single point with band energies (4 atoms, 288 k-points, bands at 4 k-points): 6 s on 4 vCPUs (AMD EPYC).", "Our DFT code, r²SCAN DFPT Γ-point phonons, permittivity and Born charges with their ground state (4 atoms, 324 k-points, further k-points of its own for the field's response): 33 s on 16 vCPUs (Intel Xeon).", "pydefect, finite-size charge corrections, 15 runs: 2 to 3 s each on 4 vCPUs, summing to 38 s.", "Its runs, timed or not, include those on the perfect crystal, and the semilocal search for the defect's structures."]}}